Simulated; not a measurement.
{"formula": "Ca2CrNbO6", "space_group": "I4/m", "property": "refractive index and optical absorption", "method": {"name": "r²SCAN+U by independent particles, moved to HSE06's gap, without excitons, local fields, phonons or spin–orbit coupling", "program": "dft", "known_error": "We have no test on magnets, and in our tests on 54 other crystals with direct gaps over 1.2 eV, it missed the refractive index measured below the gap by 3% on average."}, "notes": ["In a magnet one shift for all transitions is crude, and those within an ion's own shell, which colour many such crystals, are missing.", "The onsets share the error of HSE06's gap. In our tests on 44 magnetic insulators of 3d metals, HSE06 missed the measured gap, mostly an edge of absorption, by 0.7 eV on average, and was usually too wide.", "The remaining notes are on the crystal's structure and ground state.", "In our tests on oxides, the gap in r²SCAN with a U missed measured ones by 0.5 eV on average, and was about as often too wide as too narrow.", "r²SCAN+U can choose the wrong magnetic order, or give one to a crystal that really has none."], "values": {"refractive_index_at_long_wavelengths": 2.15, "electronic_permittivity": 4.64, "refractive_index_at_589_nm": 2.22, "refractive_index_at_589_nm_by_polarisation": {"across c": 2.21, "along c": 2.24}, "birefringence_at_long_wavelengths": 0.029, "birefringence_at_589_nm": 0.031, "abbe_number": 24, "onset_of_direct_absorption_at_1_per_μm_eV": 4.37, "onset_above_band_gap_eV": 0.77, "onset_of_direct_absorption_at_10_per_μm_eV": 4.51, "direct_absorption_at_589_nm_per_μm": 0, "efficiency_of_an_ideal_solar_cell_0.5_μm_thick_by_direct_absorption_percent": 0.0}, "structure": {"cell": {"a": 5.422, "c": 7.849}, "sites": [["Ca", "4d", 0, 0.5, 0.25], ["Cr", "2a", 0, 0, 0], ["Nb", "2b", 0, 0, 0.5], ["O", "4e", 0, 0, 0.2493], ["O", "8h", 0.1882, 0.3115, 0]], "relaxed_in": "r²SCAN+U (U = 1 eV on Cr)", "starting_structure": "a calculated one from the Open Quantum Materials Database"}, "ground_state": {"method": "r²SCAN+U", "program": "dft", "energy_above_hull_meV_per_atom": 27, "magnetic_order": "antiferromagnetic"}, "notes_on_the_results": {"notes": ["Every transition is moved up by 1.28 eV, which makes the least direct gap 3.95 eV, as in HSE06. The band gap in HSE06 is 3.60 eV, and without phonons nothing is absorbed between the two.", "The transition across r²SCAN+U's least direct gap is forbidden or nearly so: its Kane energy 2|p|²/m is under 0.01 eV. The first transition at that point whose mean Kane energy is 1 eV or more lies 0.71 eV higher.", "Direct absorption that is under 1 per μm, but can still matter in a thick piece, begins at the least direct gap of 3.95 eV.", "Some polarisation reaches 1 per μm at 4.35 eV, and at 4.50 eV all of them do, a spread of 0.15 eV. By axis, it is first reached at 4.35 eV across c and 4.50 eV along c.", "Up to 11 eV, the mean ε₂, smoothed by 0.1 eV, has peaks of 5.0 at 4.7 eV, 7.4 at 6.6 eV, 4.6 at 9.2 eV and 4.6 at 10.1 eV.", "The remaining notes are on the crystal's structure and ground state.", "The crystal lies 27 meV per atom above another structure of this formula, one from our own calculations in space group P2_1/c."]}, "run_times": {"this_property": ["HSE06 single point with band energies (20 atoms, 32 k-points, bands at 3 k-points, spin-polarised): 27 s on 16 vCPUs (AMD EPYC).", "r²SCAN+U single point with independent-particle optics (20 atoms, 200 k-points, 100-point k-mesh for the optics, 177 bands, k·p interpolation between the k-points, spin-polarised): 56 s on 16 vCPUs (AMD EPYC).", "r²SCAN+U single point with independent-particle optics (20 atoms, 200 k-points, 1 k-point for the optics, 70 empty bands, spin-polarised): 27 s on 16 vCPUs (AMD EPYC).", "Together these used 29 vCPU-minutes."]}}